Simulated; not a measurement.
{"formula": "TaNbSe4", "space_group": "C2/m", "property": "band gap", "method": {"name": "HSE06, without phonons or spin–orbit coupling", "program": "dft", "known_error": "In our tests HSE06 closed several narrow gaps, of up to 0.3 eV, and an optical one of 0.75 eV. A zero can also be false where the real crystal has a lower symmetry."}, "notes": ["The calculation keeps the crystal's symmetry, so it could miss a gap that needs orbitals or charges to order, or atoms to pair."], "caution": "The crystal's structure or ground state is in some doubt; see the notes after the results.", "values": {"band_gap_eV": 0.0, "band_gap_with_spin_orbit_eV": null}, "structure": {"cell": {"a": 13.949, "b": 3.487, "c": 6.042, "beta": 115.66}, "sites": [["Ta", "2a", 0, 0, 0], ["Nb", "2d", 0, 0.5, 0.5], ["Se", "4i", 0.1307, 0, 0.462], ["Se", "4i", 0.3697, 0, 0.0345]], "relaxed_in": "r²SCAN+rVV10", "starting_structure": "a calculated one from the Alexandria database"}, "ground_state": {"method": "r²SCAN+rVV10", "program": "dft", "energy_above_hull_meV_per_atom": 36, "band_gap_eV": 0.0, "band_gap_with_spin_orbit_eV": 0.0, "magnetic_order": "none"}, "notes_on_the_results": {"notes": ["HSE06 with spin–orbit coupling wasn't run, since so plain a metal would have no gap with it either.", "The remaining notes are on the crystal's structure and ground state.", "Another structure of this formula, one built by analogy with a form of TaWSe₄, in space group P-6m2, lies 35 meV per atom below the crystal."]}, "run_times": {"this_property": ["HSE06 single point with band energies (6 atoms, 135 k-points, bands at 13 k-points): 20 s on 16 vCPUs (AMD EPYC).", "HSE06 single point (6 atoms, 135 k-points): 19 s on 16 vCPUs (AMD EPYC).", "Together these used 10 vCPU-minutes."]}}